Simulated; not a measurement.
{"property": "capture of carriers at a defect's level", "host": "α-Al₂O₃", "formula": "Al2O3", "space_group": "R-3c", "defect": "Fe on a site of Al", "symbol": "Fe_Al", "level": "(+1/0)", "method": "Every value is calculated by DFT, and not measured, in our plane-wave PAW DFT code. Each is under its method's name: the screened hybrid HSE06; DD-r²SCAN, which is r²SCAN with a share of 1/ε∞ = 0.322 of unscreened exact exchange; the middle-range hybrid HISS; or plain r²SCAN, whose gap is too narrow. The cell has 190 sites, on r²SCAN's lattice, with one mean-value k-point and smooth cutoffs centred on 510 eV (HSE06 and HISS) and 540 eV (DD-r²SCAN and r²SCAN). Each charge's start came from a search of many sites, shapes and spins in r²SCAN and HSE06, on an earlier build. HSE06 relaxed those starts. To find two states that a downhill path joins, one charge's structure is then given the other charge and relaxed. Each method relaxed both states at those spins, and followed each along the line through the minima, with closed shells kept unpolarised. Lower electronic states were searched for at both minima's structures, and not at the other points. The points take a looser SCF tolerance than the default, which moved a test's energy by under 0.2 meV. Where the carrier leaves its orbital on the defect, the difference of the two curves is extended as a straight line. Levels have Kumagai and Oba's correction (Phys. Rev. B 89, 195205), and count from that method's own band edges. The ions beyond the cell are added, as a second vibration that a point charge displaces, to the relaxation energies, Huang–Rhys factors, light, barriers and cross-sections. Cross-sections follow Alkauskas, Yan and Van de Walle (Phys. Rev. B 90, 075202), on each method's anharmonic curves. All take HSE06's electron–phonon coupling with the bands within 26 meV of the edge, uncorrected for the cell's charge, and a point charge's Sommerfeld factor at HSE06's harmonic mean mass. That analysis is by our own code. There is no spin–orbit coupling, dispersion term, vibrational entropy or narrowing of the gap by vibrations.", "lab_check": {"result": "This kind missed most of the marks that were set before it was compared with measurements. Only its levels passed. The figures are HSE06's, mostly for Si, Ge and GaN, and no gate oxide or silicon nitride was checked.", "levels": "Passed in HSE06 and DD-r²SCAN, and missed in the other two. 55 of 57 were found, and missed by 0.13 eV on average (10% of the gap), and by up to 0.67. DD-r²SCAN's missed by 0.13, HISS's by 0.18 and r²SCAN's by 0.28. Differences within a host missed by 0.14 eV, which is 90% of their mean size, though those over 0.2 eV had the right sign in 93% of pairs. The only three in oxides (Ga₂O₃ and ZnO) were all about 0.4 eV too shallow (34 to 71% of their depth). HSE06's gaps of GaN and AlN are 8% too narrow, and the other hybrids' 5 to 16% too wide. Oxides' gaps may be further off.", "relaxation_energies": "Missed. 20 were too large by 0.17 eV on average (53% of the measured mean), as an offset and not a factor, and the other hybrids' were larger still. In GaN about 0.07 eV of that comes from how the measured ones are defined. Changes within a host were good to 28%, and those over 0.1 eV had the right sign in 96% of pairs. Ten phonon energies were 37% too low, largely as they leave out the ions beyond the cell.", "light": "Missed. All 16 energies were too low, by 0.45 eV on average (17%; DD-r²SCAN's missed by 12% and HISS's by 11%) and by up to 1.3 in ZnO, though changes over 0.2 eV within a host all had the right sign. Ten widths in GaN were within 11% on average, but their order was unreliable.", "cross_sections": "Missed badly. 30 of 44 got a value. The 16 that release under three times their relaxation energy were off by a median factor of 10, and by up to 10⁵. The other 14 were off by a median factor of about 6,000, and by up to 10¹⁰ or more, nearly all too low, as were all 7 at attractive centres.", "barriers": "Missed. The cross-sections' own had a value for only 11, which missed by 0.02 eV on average, or as much as their size. Of the 16 classical barriers on the curves, 8 were under 0.1 eV, and the rest were 0.12 to 2.3 eV. So a high barrier or a small cross-section here doesn't show that the real capture is slow."}, "known_error": "A random sample, of 69 levels of 25 defects, was repeated in HSE06 in a cell about twice as large, at one k-point. In gaps over 2 eV the levels moved by 0.3% of the gap on average, the relaxation energies by 1.5% of their mean and the barriers by 5% of theirs. In narrower gaps those were 1.3%, 7% and 27%, the last mostly in a few cases. Cross-sections typically moved under twofold, but at worst by over 10⁵ (in Ge). By the later, fuller set of those repeats, about one in nine distances between the minima, and one in seven Huang–Rhys factors, moved by 10% or more. Searching 26 crossings in all coordinates changed their barriers by about 20% of their mean, and lowered 5 by over 0.1 eV. In a small cell, VASP's HSE06 repeated 172 sums of the two relaxation energies to 0.3% of their mean in the wider gaps, and to 0.5% in the narrower. In one more it ended in another electronic state, and was 55% higher. A barrier that rests on an extended curve is rough. Searching 61 defects again, with three times the random moves, found a lower state at 7 of their 183 stable charges (4%).", "definitions": "Q is the mass-weighted distance along the straight line from the higher charge's minimum (x = 0) to the lower's (x = 1). A charge's relaxation energy is its energy at the other's structure above its own minimum. Its phonon energy is from the cell's curvature along Q about that minimum, and its Huang–Rhys factor counts the phonons in its relaxation. A barrier on the curves is the least classical energy at which the two states meet, with the carrier at its band's edge. Tunnelling or a crossing off the line can make a real activation energy far lower, and a repulsive centre's field adds to it. Marcus's is (released − λ)²/4λ, for the mean relaxation energy λ, where the two are within twofold. A capture is inverted if it releases more than the final charge's relaxation energy. Light's energies are vertical ones, between the level and that band's edge. They're given where they lie in the gap and both charges keep the carrier on the defect, and don't show that it glows. A width is at half height, for a Gaussian. It takes one vibration along the line for all those in the cell, and so is narrower than they would give wherever soft and stiff ones both take part. A cross-section is for direct capture by many phonons alone, into one final structure, and is the coefficient over √(3kT/m), with the density-of-states mass. It leaves out capture through excited or hydrogen-like states, other vibrations, Auger capture and light, so a real one can be far larger. The carrier is taken to be in its band, though many oxides trap holes by themselves. A host's atom between the sites, with an empty site beside it, has sometimes just swung aside by about 1 Å, with its bonds whole. A small v is a vacancy.", "notes_with_values_in_HSE06_unless_they_name_another_method": ["Some of these results are doubtful; see the notes after them."], "band_gap_eV": {"HSE06": 8.11, "DD-r²SCAN": 10.15, "HISS": 9.45, "r²SCAN": 7.15}, "level_above_valence_band_eV": {"HSE06": 1.02, "DD-r²SCAN": 1.37, "HISS": 1.15, "r²SCAN": 0.92}, "distance_between_the_minima_u½Å": {"HSE06": 1.39, "DD-r²SCAN": 1.35, "HISS": 1.44, "r²SCAN": 1.36}, "longest_move_of_an_atom_Å": {"HSE06": 0.13, "DD-r²SCAN": 0.12, "HISS": 0.14, "r²SCAN": 0.13}, "part_of_each_relaxation_energy_from_ions_beyond_the_cell_eV": 0.39, "states": [{"charge": 1, "net_spin_μB": 4, "structure_in_HSE06": "One Fe lies on a 6-fold site of Al, with 6 O at 1.83 to 2.06 Å.", "relaxation_energy_eV": {"HSE06": 1.07, "DD-r²SCAN": 1.07, "HISS": 1.18, "r²SCAN": 0.98}, "phonon_energy_meV": {"HSE06": 58, "DD-r²SCAN": 59, "HISS": 61, "r²SCAN": 57}, "Huang_Rhys_factor": {"HSE06": 15.0, "DD-r²SCAN": 15.0, "HISS": 17.0, "r²SCAN": 14.0}}, {"charge": 0, "net_spin_μB": 5, "structure_in_HSE06": "One Fe lies on a 6-fold site of Al, with 6 O at 1.92 to 2.07 Å.", "relaxation_energy_eV": {"HSE06": 1.34, "DD-r²SCAN": 1.35, "HISS": 1.47, "r²SCAN": 1.24}, "phonon_energy_meV": {"HSE06": 63, "DD-r²SCAN": 65, "HISS": 65, "r²SCAN": 61}, "Huang_Rhys_factor": {"HSE06": 19.0, "DD-r²SCAN": 18.0, "HISS": 20.0, "r²SCAN": 18.0}}], "electron_capture": {"reaction": "Fe_Al(+1) + e⁻ → Fe_Al(0)", "centre": "attractive", "energy_released_eV": {"HSE06": 7.09, "DD-r²SCAN": 8.78, "HISS": 8.29, "r²SCAN": 6.23}, "barrier_on_the_curves_eV": {"HSE06": "over 2.5", "DD-r²SCAN": "over 2.5", "HISS": "over 2.5", "r²SCAN": "over 2.5"}, "Marcus's_barrier_eV": {"HSE06": "over 2.5", "DD-r²SCAN": "over 2.5", "HISS": "over 2.5", "r²SCAN": "over 2.5"}, "emitted_light_eV": {"HSE06": 5.75, "DD-r²SCAN": 7.43, "HISS": 6.83, "r²SCAN": 4.99}, "its_width_at_0_K_eV": {"HSE06": 0.79, "DD-r²SCAN": 0.8, "HISS": 0.83, "r²SCAN": 0.75}, "absorbed_light_that_frees_the_carrier_eV": {"DD-r²SCAN": 9.84}, "doubts_on_the_cross_section": "In HSE06 the capture releases over three times its relaxation energy, where one vibration gives far too little, and other routes usually take over. An attractive centre often captures much faster through its hydrogen-like states.", "direct_multiphonon_cross_section_at_300_K_cm²": {"HSE06": "under 1e-24", "DD-r²SCAN": "under 1e-24", "HISS": "under 1e-24", "r²SCAN": "under 1e-24"}, "in_HSE06": {"coupling_eV_per_u½Å": 0.002, "coupling_taken_at": "Fe_Al(+1)", "Sommerfeld_factor_at_300_K": 10.0}}, "hole_capture": {"reaction": "Fe_Al(0) + h⁺ → Fe_Al(+1)", "centre": "neutral", "energy_released_eV": {"HSE06": 1.02, "DD-r²SCAN": 1.37, "HISS": 1.15, "r²SCAN": 0.92}, "barrier_rests_on_an_extended_curve_in": "HSE06, DD-r²SCAN and r²SCAN", "barrier_on_the_curves_eV": {"HSE06": 0.0, "DD-r²SCAN": 0.03, "HISS": 0.0, "r²SCAN": 0.0}, "Marcus's_barrier_eV": {"HSE06": 0.01, "DD-r²SCAN": 0.01, "HISS": 0.01, "r²SCAN": 0.01}, "emitted_light_eV": {"DD-r²SCAN": 0.31}, "absorbed_light_that_frees_the_carrier_eV": {"HSE06": 2.36, "DD-r²SCAN": 2.72, "HISS": 2.62, "r²SCAN": 2.16}, "doubts_on_the_cross_section": "The coupling along the line is very weak, as it is where symmetry forbids it, so other vibrations, or a band just past the edge, may carry the capture.", "direct_multiphonon_cross_section_at_300_K_cm²": {"HSE06": 9.8e-19, "DD-r²SCAN": 6.4e-19, "HISS": 1.2e-18, "r²SCAN": 9.3e-19}, "its_range_among_the_hybrids_in_decades": 0.3, "in_HSE06": {"coupling_eV_per_u½Å": 0.0004, "coupling_taken_at": "Fe_Al(+1)", "Sommerfeld_factor_at_300_K": 1.0, "coefficient_at_300_K_cm³_per_s": 7.8e-12, "cross_section_cm²": {"150 K": 1.5e-18, "450 K": 7.3e-19}, "its_activation_energy_near_300_K_eV": -0.02}}, "agreement_between_methods": {"the_level_lies": {"in the gap's lower half": "HSE06, DD-r²SCAN, HISS and r²SCAN"}, "the_lower_barrier_on_the_curves_is": {"the hole's": "HSE06, DD-r²SCAN, HISS and r²SCAN"}, "the_electron's_capture_is": {"inverted": "HSE06, DD-r²SCAN, HISS and r²SCAN"}, "the_hole's_capture_is": {"not inverted": "HSE06, HISS and r²SCAN", "inverted": "DD-r²SCAN"}, "range_of_λ_among_the_hybrids_as_percent_of_its_mean": 9}, "atoms_in_HSE06": {"orbital_that_takes_the_carrier": "By Löwdin's projections at x = 0.5 and one k-point, which can make like atoms differ, it has 27% on Fe1 (mostly d), 16% on O3 (mostly p), 15% on O1 (mostly p), 15% on O5 (mostly p) and 15% on O2 (mostly p), and 2% on the half of the atoms that is furthest from the defect.", "bonds_and_near_distances_that_change_most_Å_from_+1_to_0": ["O3–Fe1 1.928 → 2.074", "O5–Fe1 1.937 → 2.073", "O1–Al1 2.060 → 1.932", "O2–Al2 2.041 → 1.932", "O2–Fe1 1.833 → 1.917", "O1–Fe1 1.832 → 1.916"], "columns": "atom | place at x = 0, in Å from the defect's middle | move to x = 1, in Å | moments at x = 0 and 1, in μB | Bader charges likewise", "nearest_atoms": ["Fe1 | 0.00 0.00 0.00 | 0.01 0.01 0.09 | 3.50 4.18 | 2.02 1.95", "O1 | 1.63 -0.07 0.84 | 0.12 -0.04 0.05 | 0.06 0.13 | -1.43 -1.60", "O2 | -0.72 1.46 0.83 | -0.04 0.11 0.05 | 0.07 0.13 | -1.43 -1.60", "O3 | -1.44 -0.01 -1.29 | -0.05 -0.01 -0.07 | -0.01 0.09 | -1.49 -1.64", "O4 | -0.95 -1.43 0.88 | -0.01 -0.01 0.01 | 0.17 0.13 | -1.57 -1.60", "O5 | 0.75 -1.23 -1.29 | 0.02 -0.04 -0.06 | 0.00 0.09 | -1.50 -1.64", "O6 | 0.74 1.33 -1.39 | 0.00 -0.01 0.04 | 0.12 0.09 | -1.62 -1.64", "Al1 | 2.39 -1.40 2.22 | 0.01 0.03 -0.03 | 0.00 0.01 | 2.59 2.59", "Al2 | 0.02 2.78 2.20 | -0.02 -0.01 -0.01 | 0.01 0.01 | 2.59 2.59"]}, "curves_in_HSE06": {"columns": "x | Q in u½Å | the cell's energy in eV above its own minimum, of Fe_Al(+1) | of Fe_Al(0). Brackets mark a point that the curve leaves out, as one charge's electrons are changing their state there or before it, and a dash one that wasn't obtained.", "points": ["-1.66 | -2.30 | 2.622 | 7.332", "-1.25 | -1.74 | 1.419 | 5.113", "-0.84 | -1.17 | 0.618 | 3.351", "-0.43 | -0.60 | 0.154 | 1.974", "0.00 | 0.00 | 0.000 | 0.945", "0.25 | 0.35 | 0.048 | 0.525", "0.50 | 0.70 | 0.185 | 0.231", "0.75 | 1.04 | 0.402 | 0.057", "1.00 | 1.39 | (0.679) | 0.000", "1.39 | 1.93 | (1.120) | 0.137", "1.82 | 2.53 | – | 0.597", "2.25 | 3.13 | – | 1.399", "2.71 | 3.77 | – | 2.602"]}, "host_crystal": {"primitive_cell_Å": ["-4.7596 0.0000 0.0000", "2.3798 -4.1219 0.0000", "-2.3798 1.3740 4.3321"], "supercell_matrix": [[-2, -3, -1], [0, 2, -1], [3, 0, -1]], "nearest_image_Å": 12.7, "means_over_directions_in_r²SCAN": {"optical_permittivity": 3.1, "static_permittivity": 10.1, "mean_longitudinal_optical_phonon_meV": 108}, "masses_of_one_band_and_valley_in_HSE06": {"electron": {"density_of_states": 0.38, "harmonic_mean": 0.38}, "hole": {"density_of_states": 2.1, "harmonic_mean": 0.9}}}, "notes_on_the_results": {"notes_with_values_in_HSE06_unless_they_name_another_method": ["This Fe_Al(+1) lies 0.11 eV above the lowest that was found at that charge, which has a net spin of 2 μB against this one's 4. The level between the two charges' lowest states is at 1.13 eV from the valence band's edge.", "One carrier changes the net spin by only 1 μB, so no single capture joins the two charges' lowest states.", "In HSE06 and r²SCAN the carrier changes its orbital on the defect between the minima. The curves keep to one orbital, so barriers beyond that change are less sure."]}, "run_times": ["HSE06 relaxation and search for lower electronic states in our DFT code, 4 runs (190 atoms): 22 to 69 s each on one H100.", "HSE06 in our DFT code: both charges' relaxations, the points of both curves, and the searches for lower electronic states (190 atoms): 196 s on one H100.", "HSE06 relaxation of the perfect supercell, and band edges in the primitive cell, in our DFT code (190 atoms): 22 s on one H200.", "HSE06 electron–phonon couplings with the band edges in our DFT code (190 atoms): 137 s on one H100.", "DD-r²SCAN in our DFT code: both charges' relaxations, the points of both curves, and the searches for lower electronic states (190 atoms): 360 s on one H100.", "DD-r²SCAN relaxation of the perfect supercell, and band edges in the primitive cell, in our DFT code (190 atoms): 14 s on one H200.", "HISS in our DFT code: both charges' relaxations, the points of both curves, and the searches for lower electronic states (190 atoms): 362 s on one H100.", "HISS relaxation of the perfect supercell, and band edges in the primitive cell, in our DFT code (190 atoms): 28 s on one H200.", "r²SCAN in our DFT code: both charges' relaxations, the points of both curves, and the searches for lower electronic states (190 atoms): 1,306 s on 32 vCPUs (AMD EPYC 9755).", "r²SCAN relaxation of the perfect supercell, and band edges in the primitive cell, in our DFT code (190 atoms): 12 s on 32 vCPUs (AMD EPYC)."]}